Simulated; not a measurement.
{"formula": "MnSe2", "space_group": "Pa-3", "property": "relaxed structure and ground state", "method": {"name": "r²SCAN", "program": "dft", "in_general": "The crystal is relaxed with density functional theory in a plane-wave PAW code, using r²SCAN, a meta-GGA functional, with spin. DFT starts from a learned potential's guess (PET-MAD or PET-OMat) where that lies near the starting structure, and from the starting structure too where the guess goes far. A few collinear magnetic orders are tried wherever a moment survives, and the relaxation keeps the starting symmetry unless such an order lowers it. All this is at 0 K, for perfectly ordered crystals, without zero-point energy, spin–orbit coupling, a Hubbard U or long-range dispersion forces."}, "values": {"volume_Å3_per_atom": 21.91, "density_g_per_cm3": 5.38, "formation_energy_eV_per_atom": -0.628, "cohesive_energy_eV_per_atom": 3.39, "band_gap_eV": 0.77, "least_direct_gap_eV": 1.02, "magnetic_order": "antiferromagnetic", "net_spin_moment_μB_per_formula_unit": 0.0, "largest_atomic_spin_moment_μB": 4.34}, "structure": {"cell": {"a": 6.407}, "sites": [["Mn", "4a", 0, 0, 0], ["Se", "8c", 0.3924, 0.3924, 0.3924]], "relaxed_in": "r²SCAN", "starting_structure": "a measured one from the Crystallography Open Database", "before_relaxation": {"space_group": "Pa-3", "cell": {"a": 6.417}, "sites": [["Mn", "4a", 0, 0, 0], ["Se", "8c", 0.393, 0.393, 0.393]]}}, "measured": ["Measured at an unlisted temperature: a = 6.417 Å (Elliott, Journal of the American Chemical Society, 1937; COD 1010097). Cells that old were often given in kX units, and so may be 0.2% too short. The relaxed volume is 0.5% smaller. In the measured cell, the relaxed fractional coordinates put every atom within 0.01 Å of its measured place."], "notes_on_the_results": {"notes": ["Relaxed MnSe₂: space group Pa-3, 12 atoms in the primitive cell, 21.91 Å³ per atom, 5.38 g/cm³", "Neighbours: Mn has 6 Se at 2.70 Å [MnSe₆ octahedron, angles 86 to 94°]. Se has 1 Se at 2.39 Å and 3 Mn at 2.70 Å.", "DFT ends in this structure both from the starting structure and from a learned potential's guess.", "Formation energy: −0.628 eV per atom, from antiferromagnetic δ-Mn (space group Im-3m, lower in r²SCAN than its usual form) and trigonal Se (space group P3_121).", "Magnetism: antiferromagnetic, with no net moment. Spins are opposed in 2/3 of the Mn–Mn pairs at 4.53 Å and in 1/3 at 6.41 Å. The moments within atomic spheres, whose radii are about 0.4 of each atom's shortest bond and so grow with it, are Mn ±4.34 μB.", "This is the lowest state found from seven collinear starts. On the structure relaxed from parallel spins, rougher runs with fewer k-points give the states these energies in meV per Mn, by the share of Mn–Mn pairs that are opposed: this order (2/3 at 4.57 Å and 1/3 at 6.46 Å), −96; 2/3 at 4.57 Å and none at 6.46 Å, −94; half at 4.57 Å and all at 6.46 Å, −81; half at 4.57 Å and 2/3 at 6.46 Å, −79; parallel, 0. With each relaxed and with the full k-points, this state lies 103 meV per Mn below parallel spins. The list leaves out further states, from −70 up.", "This order shifts atoms by up to 0.01 Å, which is averaged out in the structure above. Before that averaging, Mn has 6 Se (2 at 2.68, 2 at 2.70 and 2 at 2.71 Å).", "Band gap (r²SCAN): 0.77 eV, indirect. The least direct gap is 1.02 eV. That is in the zone of the magnetic cell, which is twice as large as the crystal's primitive cell and folds its bands."]}, "run_times": {"this_calculation": ["r²SCAN single point, 12 runs (12 atoms, spin-polarised): from 6 s (54 k-points, light settings) to 16 s (128 k-points) on 4 vCPUs (AMD EPYC), summing to 2.0 min.", "r²SCAN single point, 23 runs (spin-polarised): from 4 s (24 atoms, 3×3×3 k-mesh, light settings) to 72 s (24 atoms, 216 k-points) on 16 vCPUs, summing to 6.3 min.", "r²SCAN relaxation, 10 runs (spin-polarised): from 6 s (12 atoms, 5×5×5 k-mesh, 4 steps) to 3.0 min (24 atoms, 72 k-points, 8 steps) on 16 vCPUs, summing to 8.8 min.", "r²SCAN relaxation (12 atoms, 54 k-points, spin-polarised, 4 steps): 16 s on 4 vCPUs (AMD EPYC).", "r²SCAN single point with band energies, 2 runs (24 atoms, 64 k-points, spin-polarised): 46 s (bands at 45 k-points) and 61 s (bands at 70 k-points) on 16 vCPUs (AMD EPYC).", "Together these used 4.6 vCPU-hours."]}}